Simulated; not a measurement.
{"formula": "AgBi2TaO6", "space_group": "P2_1/c", "property": "band gap under pressure", "method": {"name": "r²SCAN, from cells of slightly less and more volume with the shape and atoms relaxed, at 0 K", "program": "dft", "known_error": "In our tests of r²SCAN on nine mostly stiff crystals without moments, the gap's dE/d ln V was on average 1.0 eV from the measured one and its dE/dP 7 meV per GPa, though a soft crystal's error per GPa can be many times that."}, "notes": ["The slopes leave out spin–orbit coupling, which can change them.", "The remaining notes are on the crystal's structure and ground state.", "r²SCAN puts Cu's and Ag's filled d levels too high, so such a compound's gap is typically 0.8 to 1.5 eV too narrow, and can close.", "With spin–orbit coupling a gap in r²SCAN is usually too narrow, so it needn't be nearer the real one than the gap without."], "values": {"gap_slope_with_pressure_meV_per_GPa": -23.5, "gap_slope_with_log_volume_eV": 1.57, "least_direct_gap_slope_with_log_volume_eV": 1.93, "hydrostatic_bulk_modulus_GPa": 66.7}, "structure": {"cell": {"a": 5.742, "b": 5.26, "c": 11.191, "beta": 119.12}, "sites": [["Ag", "2a", 0, 0, 0], ["Bi", "4e", 0.2071, 0.0449, 0.7182], ["Ta", "2d", 0.5, 0, 0.5], ["O", "4e", 0.1573, 0.1953, 0.4232], ["O", "4e", 0.3015, 0.7636, 0.8653], ["O", "4e", 0.4164, 0.6732, 0.1356]], "relaxed_in": "r²SCAN", "starting_structure": "a calculated one from the Alexandria database"}, "ground_state": {"method": "r²SCAN", "program": "dft", "energy_above_hull_meV_per_atom": 51, "band_gap_eV": 2.34, "band_gap_with_spin_orbit_eV": 2.17, "magnetic_order": "none"}, "notes_on_the_results": {"notes": ["With 2% less and more volume (steps of 0.02 in ln V), and the shape and atoms relaxed, the pressure changes by +1.43 and −1.24 GPa, which is a bulk modulus of 66.7 GPa. Each 1% of volume changes a by 0.10%, b by 0.80% and c by 0.08%, and the angles too.", "The r²SCAN gap changes by −30 meV when squeezed and by +33 meV when stretched, so dE/d ln V is 1.57 eV and dE/dP is −23.5 meV per GPa.", "The least direct gap changes by −43 meV when squeezed and by +35 meV when stretched, so its dE/d ln V is 1.93 eV and its dE/dP is −29.0 meV per GPa."]}, "run_times": {"this_property": ["r²SCAN relaxation in a fixed cell, 9 runs (20 atoms, 128 k-points): from 24 s to 62 s (both of those: 5 steps) on 16 vCPUs, summing to 6.0 min.", "r²SCAN single point with band energies, 3 runs (20 atoms, 36 k-points): from 4 s (bands at 27 k-points) to 12 s (bands at 44 k-points) on 16 vCPUs, summing to 21 s.", "Together these used 1.7 vCPU-hours."]}}